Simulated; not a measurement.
{"formula": "Ba2AgRuO6", "space_group": "Pmmn", "property": "orbital make-up of the electronic states", "method": {"name": "r²SCAN, with Löwdin's projections of the states", "program": "our DFT code", "known_error": "In our tests on 61 crystals, our DFT code and VASP agreed within 0.05 eV on a centre and 1 point on a share nine times in ten, but another choice of orbitals often changes a share by 10 to 60% of itself, and typically moves a centre by 0.1 eV, or by 0.3 for an early metal's d and 0.7 for a metal's p."}, "notes": ["Our DFT code projects the states on free atoms' orbitals, made orthogonal by Löwdin's method, and our own script averages over energy, so counts and shares are approximate.", "A shell's centre is the mean energy of the middle 80% of its filled states, over all its element's atoms, and its marks are the means around their 10% and 90% points. Its count includes its share of the bonds, so a formally empty shell has one too.", "What a shell has below the lowest energy that is counted, as in the 2s bands of N, O and F, is left out, so its count can be short.", "Energies are from the Fermi level, and states are counted down to −12 eV, or −17 for Ba 5p. A shell may have gaps between its marks, so its centre is a mean and needn't be a level. Weight in a distant band can pull a mark far out, and the centre too.", "Densities of states are of both spins, and are converged to about 5%, except beside narrow peaks and in dips. Those at the Fermi level are averaged over about 0.1 eV, so beside a steep edge they take in its tail.", "The rest of the states lies in shells that aren't named, such as most elements' outer s, or in no orbital, as between the atoms. Most metals' empty p shells aren't projected on, so their neighbours' counts and shares take in part of that weight.", "The empty d shell of Ba is projected on for the shares, and not for the counts.", "The d shell of Ba is wide enough to take in part of the neighbours' states, so its weight at the Fermi level can be too high.", "These states are calculated without spin–orbit coupling, which would split Ba 5p.", "The remaining notes are on the crystal's structure and ground state.", "Without a U, r²SCAN can turn an insulating oxide or halide with moments into a metal.", "r²SCAN can give a metal moments that are too large, or that the real one lacks, and can choose the wrong order."], "caution": "The crystal's structure or ground state is in some doubt; see the notes after the results.", "values": {"filled_shells": {"Ag 4d": {"electrons_per_atom": 9.5, "centre_eV": -3.16, "lower_mark_eV": -5.2, "upper_mark_eV": -0.9}, "Ba 5p": {"electrons_per_atom": 5.9, "centre_eV": -11.37, "lower_mark_eV": -11.6, "upper_mark_eV": -10.4}, "Ru 4d": {"electrons_per_atom": 5.4, "centre_eV": -5.03, "lower_mark_eV": -6.5, "upper_mark_eV": -0.7}, "O 2p": {"electrons_per_atom": 5.0, "centre_eV": -2.89, "lower_mark_eV": -5.9, "upper_mark_eV": -0.9}}, "states_at_the_fermi_level_per_eV_per_atom": 0.31, "mean_states_per_eV_per_atom_in_ranges_from_the_fermi_level": {"−1.5 to 0 eV": 0.72, "−0.3 to 0 eV": 0.44, "0 to 0.3 eV": 0.41, "0 to 1.5 eV": 0.33}, "shares_at_the_fermi_level_percent": {"O 2p": 53, "Ru 4d": 30, "Ag 4d": 11, "Ba 5d": 3, "the rest": 4}, "states_at_the_fermi_level_per_eV_per_atom_of_its_element": {"Ag 4d": 0.33, "Ba 5d": 0.04, "Ru 4d": 0.93, "O 2p": 0.27}}, "structure": {"origin_choice": 2, "cell": {"a": 5.873, "b": 8.324, "c": 5.837}, "sites": [["Ag", "2a", 0.25, 0.25, 0.2416], ["Ba", "4e", 0.25, 0.5009, 0.7447], ["Ru", "2b", 0.25, 0.75, 0.2472], ["O", "4e", 0.25, 0.5228, 0.2779], ["O", "4f", 0.5043, 0.25, 0.5416], ["O", "4f", 0.5366, 0.25, 0.0041]], "relaxed_in": "r²SCAN", "starting_structure": "a calculated one from the Alexandria database"}, "ground_state": {"method": "r²SCAN", "program": "our DFT code", "energy_above_hull_meV_per_atom": 50, "magnetic_order": "antiferromagnetic"}, "notes_on_the_results": {"notes": ["Within 1.5 eV of the Fermi level the density of states, per eV and atom and averaged over about 0.1 eV, is highest (1.35) at −1.30 eV. It stays above half of that from −1.48 to −0.88 eV. Within 1.5 eV of the Fermi level it is lowest (0.000) at the upper end of that range.", "The remaining notes are on the crystal's structure and ground state.", "The crystal's relaxation began in space group Fm-3m with 10 atoms in the primitive cell, and didn't keep that symmetry.", "Against the structure on which the magnetic orders were first compared, the lowest one's relaxation shifts atoms by up to 0.17 Å.", "The ground state leaves out spin–orbit coupling, which is strong on Ru, and can change or remove the moments, and with them the order and any gap."]}, "run_times": {"this_property": ["Our DFT code, r²SCAN single point with density of states, 2 runs (40 atoms, 90 k-points, 528-point k-mesh for the density of states, spin-polarised): 4.6 to 4.8 min each on 16 vCPUs.", "Of these, the runs added for the analysis of the shells (methods run: r²SCAN) used 77 vCPU-minutes.", "Of these, the runs added for the analysis of the Fermi level (methods run: r²SCAN) used 73 vCPU-minutes.", "A calculation may also rest on runs that weren't added for it."]}}